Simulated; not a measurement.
{"formula": "KTl2VCl5", "space_group": "Immm", "property": "effective masses", "method": {"name": "r²SCAN+U+rVV10 without spin–orbit coupling or phonons, as the bare bands' conductivity masses, averaged over each edge's carriers at 300 K", "program": "The DFT code and BoltzTraP2 26.3.1"}, "notes": ["A carrier's mass is the harmonic mean over directions.", "The distance to the next band is the least at one k-point, among the states within 0.1 eV of the edge.", "Spin–orbit coupling on its heavy atoms can change the masses markedly.", "The moments are held in their order, which a real crystal may have lost at 300 K. Another order, even of nearly the same energy, can halve or double a heavy mass.", "Values are capped at 50 mₑ. A heavier mass is only rough, and the interpolation's noise can make it far too light.", "These masses can depend strongly on the U, and with the same U two codes differed by a quarter in one of our tests. Real carriers in such a crystal may hop as small polarons, which are left out.", "The remaining notes are on the crystal's structure and ground state.", "In our tests on five chlorides and bromides, the gap in r²SCAN with a U was up to 1.5 eV too narrow.", "With spin–orbit coupling a gap in r²SCAN+U+rVV10 is usually too narrow, so it needn't be nearer the real one than the gap without.", "r²SCAN+U+rVV10 can choose the wrong magnetic order, or give one to a crystal that really has none."], "caution": "Some of these results are doubtful; see the notes after them.", "values": {"electron_mass_mₑ": 1.9, "electron_masses_by_direction_mₑ": {"along a": 1.5, "along b": 1.9, "along c": 2.7}, "electron_density_of_states_mass_mₑ": 3.9, "effective_density_of_conduction_states_at_300_K_per_cm3": 2e+20, "distance_to_the_next_conduction_band_of_its_spin_eV": 0.04, "hole_mass_mₑ": 12, "hole_masses_by_direction_mₑ": {"along b": 4.2, "along c": "over 50", "along a": "over 50"}, "hole_density_of_states_mass_mₑ": 13, "effective_density_of_valence_states_at_300_K_per_cm3": 1.1e+21, "distance_to_the_next_valence_band_of_its_spin_eV": 0.0}, "structure": {"cell": {"a": 4.811, "b": 7.093, "c": 15.078}, "sites": [["K", "2a", 0, 0, 0], ["Tl", "4j", 0.5, 0, 0.2941], ["V", "2c", 0.5, 0.5, 0], ["Cl", "2d", 0.5, 0, 0.5], ["Cl", "8l", 0, 0.2486, 0.3824]], "relaxed_in": "r²SCAN+U+rVV10 (U = 1 eV on V)", "starting_structure": "a calculated one from the Alexandria database"}, "ground_state": {"method": "r²SCAN+U+rVV10", "program": "dft", "energy_above_hull_meV_per_atom": 46, "magnetic_order": "antiferromagnetic"}, "notes_on_the_results": {"notes": ["Holes: 4.21 mₑ along b, 180 along c and over 320 along a, with a harmonic mean of 12.2. Their density-of-states mass, with all bands and valleys, is 12.7 mₑ. At the edge's own wavevector, the next band of its spin lies 0.09 eV lower. Among the states within 0.1 eV of the edge, that vertical distance falls to zero.", "The magnetic cell is twice as large as the crystal's primitive cell. That folds the bands, so the next band can be the same one, brought from another wavevector."], "on_the_method": {"known_error": "We have no test on magnets or on bands as narrow as its holes', whose masses depend strongly on the functional and the U, and whose real carriers often hop as small polarons."}}, "run_times": {"this_property": ["r²SCAN+U+rVV10 single point with band energies, 6 runs (18 atoms, 120 k-points, spin-polarised): from 27 s (bands at 36 k-points) to 2.1 min (bands at 266 k-points) on 16 vCPUs (Intel Xeon), summing to 8.1 min.", "BoltzTraP2, band interpolation and Boltzmann transport (18 atoms, 16 bands, 530 irreducible k-points): 11 s on 4 vCPUs (AMD EPYC).", "Together these used 2.2 vCPU-hours."]}}